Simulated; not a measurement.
{"formula": "Rb3AsSe16", "space_group": "Fd-3", "property": "band gap", "method": {"name": "HSE06, without phonons or spin–orbit coupling, but for the values that name the coupling", "program": "dft", "known_error": "In our tests on 150 semiconductors to which it gave 1 to 4 eV, HSE06 missed the measured gap by 0.3 eV on average, and was up to about 1 eV too narrow in ionic ones."}, "notes": ["HSE06's band edges were sought on its k-mesh, at points where the ground state's bands lie at or near their edges, and where its own levels pointed to a narrower gap. So a place that symmetry doesn't fix is usually taken from those bands, and is only rough.", "Coordinates of k are in the reciprocal axes of the conventional cell."], "values": {"band_gap_eV": 1.78, "gap_type": "indirect, but nearly direct", "valence_top_at": "near k = (0.6, 0, 0)", "conduction_bottom_at": "near k = (0.83, 0, 0)", "least_direct_gap_eV": 1.81, "least_direct_gap_at": "near k = (0.83, 0, 0)", "band_gap_with_spin_orbit_eV": 1.76}, "structure": {"origin_choice": 2, "cell": {"a": 16.659}, "sites": [["Rb", "8a", 0.125, 0.125, 0.125], ["Rb", "16d", 0.5, 0.5, 0.5], ["As", "8b", 0.625, 0.625, 0.625], ["Se", "32e", 0.2944, 0.2944, 0.2944], ["Se", "96g", 0.0119, 0.1122, 0.9291]], "relaxed_in": "r²SCAN+rVV10", "starting_structure": "a calculated one from the Materials Project"}, "ground_state": {"method": "r²SCAN+rVV10", "program": "dft", "energy_above_hull_meV_per_atom": 0, "band_gap_eV": 1.26, "magnetic_order": "none"}, "notes_on_the_results": {"notes": ["At their nearest, the two edges' k-points lie 0.09 Å⁻¹ apart.", "The gap with spin–orbit coupling is HSE06's, less the 0.02 eV that the coupling takes from the gap in r²SCAN on this structure."]}, "run_times": {"this_property": ["HSE06 single point with band energies (40 atoms, 4 k-points, bands at 4 k-points): 46 s on 32 vCPUs (Intel Xeon).", "r²SCAN single point (40 atoms, 2×2×2 k-mesh): 16 s on 4 vCPUs (Intel Xeon).", "r²SCAN single point (40 atoms, 4×4×4 k-mesh): 19 s on 16 vCPUs (Intel Xeon).", "r²SCAN single point with band energies, 3 runs (40 atoms, 2×2×2 k-mesh): from 11 s (bands at 8 k-points) to 21 s (bands at 12 k-points) on 16 vCPUs (Intel Xeon), summing to 47 s.", "r²SCAN+SOC single point with band energies (40 atoms, 2×2×2 k-mesh, with a search for the band edges over many further k-points): 36 s on 16 vCPUs (AMD EPYC).", "Together these used 53 vCPU-minutes.", "Of these, the runs added for a study of the band edges with spin–orbit coupling (methods run: r²SCAN, r²SCAN+SOC) used 28 vCPU-minutes.", "A calculation may also rest on runs that weren't added for it."]}}